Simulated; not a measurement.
{"formula": "Ag2SbBS4", "space_group": "Pmn2_1", "property": "spin–orbit splittings at the band edges", "method": {"name": "r²SCAN with spin–orbit coupling", "program": "dft", "known_error": "In our tests on 11 semiconductors with no atom heavier than tellurium, r²SCAN's split-off energies were typically 5% under the measured ones (in Carrier and Wei, arXiv:cond-mat/0403409), while its gaps are usually too narrow, and its spin splittings have had only one test against measurement (Sakano et al., arXiv:1205.3005)."}, "notes": ["The bands, and so the gap, were made self-consistent with spin–orbit coupling, with no atom moved.", "Coordinates of k are in the reciprocal axes of the conventional cell.", "The remaining notes are on the crystal's structure and ground state.", "r²SCAN puts Cu's and Ag's filled d levels too high, so such a compound's gap is typically 0.6 to 1.1 eV too narrow, and can close."], "structure": {"cell": {"a": 8.461, "b": 6.434, "c": 6.02}, "sites": [["Ag", "4b", 0.2524, 0.1869, 0], ["Sb", "2a", 0, 0.2893, 0.4675], ["B", "2a", 0, 0.6552, 0.9903], ["S", "2a", 0, 0.371, 0.8803], ["S", "2a", 0, 0.6499, 0.3214], ["S", "4b", 0.1871, 0.8003, 0.9076]], "relaxed_in": "r²SCAN", "starting_structure": "a calculated one from the Alexandria database"}, "values": {"r²SCAN_gap_without_the_coupling_eV": 1.35, "r²SCAN_gap_with_the_coupling_eV": 1.33, "valence_top_at": "zone-boundary point k = (0, 0.5, 0)", "conduction_bottom_at": "near k = (0, 0.44, 0.4)", "valence_spin_splitting_meV": 0, "valence_spin_splitting_coefficient_α_eV_Å": "under 0.05", "conduction_spin_splitting_meV": 24}, "ground_state": {"method": "r²SCAN", "program": "dft", "energy_above_hull_meV_per_atom": 58, "magnetic_order": "none"}, "notes_on_the_results": {"notes": ["Without the coupling, neither edge is a threefold level that lies clear of the other bands, so no split-off energy is given.", "Spins at the valence edge: the band's two branches lie within 1 meV of each other. Near the zone-boundary point k = (0, 0.5, 0) they have no splitting that is linear in k, or one with a coefficient under 0.05 eV Å. The fit gives about 0.038, which is too small to be resolved here.", "Spins at the conduction edge: the band's two branches lie 24 meV apart. The edge lies 0.125 Å⁻¹ from the zone-boundary point k = (0, 0.5, 0.5), where time reversal makes them meet, and 144 meV lower than the band there. That is more than the splitting, so the edge has been moved by something else, and no linear coefficient describes it."]}, "run_times": {"this_property": ["r²SCAN+SOC single point with band energies (16 atoms, 36 k-points, with a search for the band edges over many further k-points): 97 s on 16 vCPUs (AMD EPYC)."]}}